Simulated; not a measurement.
{"series": "Cu adatoms on W(110), with a pseudomorphic cap beneath them", "what_changes": "the cap", "about": "These values are gathered from the members' own records, and the series may have further members that aren't given here. A pair of members is compared in the methods that have both. The methods disagree on it if two put it in opposite orders, each by more than any stated margin, and it's otherwise too close to tell if one is within that margin. Signs are counted likewise. A percentage is null where the mean size is within the margin. Agreement between methods doesn't show that they're right.", "quantities": [{"quantity": "barrier for hopping, in the easiest direction, in eV", "methods_and_checks": [{"for": ["none"], "about": "Plane-wave PAW in the DFT code. Sites and paths were searched on a learned potential that was corrected to each member's first method, and were converged in every semilocal one, while any hybrid's values are single points. A barrier for hopping is the highest saddle on the lowest route that was found from the adatom's lowest site to a copy of it, less that site's energy. On flat faces, mostly of metals, r²SCAN+rVV10's barriers have a median error of 26% against 87 measurements, which misses our mark of 20%."}, {"for": ["1 Cu layer", "1 Nb layer", "2 Nb layers", "1 Mo layer", "2 Mo layers", "1 Ru layer", "1 Pd layer", "2 Pd layers", "1 Ag layer", "2 Ag layers", "1 Ta layer", "2 Ta layers", "1 Pt layer", "1 Au layer"], "about": "Plane-wave PAW in the DFT code. Sites and paths were searched on a learned potential that was corrected to each member's first method, and were converged in every semilocal one, while any hybrid's values are single points. A barrier for hopping is the highest saddle on the lowest route that was found from the adatom's lowest site to a copy of it, less that site's energy. On flat faces, mostly of metals, r²SCAN+rVV10's barriers have a median error of 26% against 87 measurements, which misses our mark of 20%. No strained, capped, alloyed or partly covered metal was among them."}], "members": [{"member": "none", "r²SCAN+rVV10": 0.324, "PBEsol": 0.328, "RPBE": 0.258}, {"member": "1 Cu layer", "r²SCAN+rVV10": 0.301, "PBEsol": 0.285, "RPBE": 0.258}, {"member": "1 Nb layer", "r²SCAN+rVV10": 0.247, "PBEsol": 0.262, "RPBE": 0.213}, {"member": "2 Nb layers", "r²SCAN+rVV10": 0.258, "PBEsol": 0.274, "RPBE": 0.229}, {"member": "1 Mo layer", "r²SCAN+rVV10": 0.255, "PBEsol": 0.262, "RPBE": 0.197}, {"member": "2 Mo layers", "r²SCAN+rVV10": 0.253, "PBEsol": 0.259, "RPBE": 0.194}, {"member": "1 Ru layer", "note": "Its own record lists a doubt. In r²SCAN+rVV10 its slab has a lower, reconstructed top layer, from which any adsorption energy counts.", "PBEsol": 0.635, "r²SCAN+rVV10": 0.708, "RPBE": 0.478}, {"member": "1 Pd layer", "r²SCAN+rVV10": 0.285, "PBEsol": 0.298, "RPBE": 0.209}, {"member": "2 Pd layers", "note": "Its own record lists a doubt.", "r²SCAN+rVV10": 0.499, "PBEsol": 0.538, "RPBE": 0.408}, {"member": "1 Ag layer", "note": "Its own record lists a doubt.", "r²SCAN+rVV10": 0.299, "PBEsol": 0.322, "RPBE": 0.232}, {"member": "2 Ag layers", "note": "Its own record lists a doubt.", "r²SCAN+rVV10": 0.34}, {"member": "1 Ta layer", "r²SCAN+rVV10": 0.287, "PBEsol": 0.301, "RPBE": 0.246}, {"member": "2 Ta layers", "r²SCAN+rVV10": 0.304, "PBEsol": 0.32, "RPBE": 0.264}, {"member": "1 Pt layer", "r²SCAN+rVV10": 0.301, "PBEsol": 0.321, "RPBE": 0.22}, {"member": "1 Au layer", "r²SCAN+rVV10": 0.348, "PBEsol": 0.361, "RPBE": 0.263}], "agreement": {"margin": 0.02, "all methods": {"on_each_member's_sign": {"agree": 14, "disagree": 0}, "on_each_pair's_order": {"agree": 51, "disagree": 2, "too_close_to_tell": 38}}, "PBEsol against r²SCAN+rVV10": {"on_each_member's_sign": {"agree": 14, "disagree": 0}, "on_each_pair's_order": {"agree": 66, "disagree": 0, "too_close_to_tell": 25}, "mean_difference": 0.00693, "mean_absolute_difference_as_percent_of_the_mean_size": 5.9, "mean_absolute_difference_in_changes_between_members_as_percent_of_their_mean_size": 21.2}, "RPBE against r²SCAN+rVV10": {"on_each_member's_sign": {"agree": 14, "disagree": 0}, "on_each_pair's_order": {"agree": 54, "disagree": 0, "too_close_to_tell": 37}, "mean_difference": -0.0714, "mean_absolute_difference_as_percent_of_the_mean_size": 21.4, "mean_absolute_difference_in_changes_between_members_as_percent_of_their_mean_size": 40.7}}}, {"quantity": "adsorption energy, in eV", "methods_and_checks": ["Plane-wave PAW in the DFT code. Sites and paths were searched on a learned potential that was corrected to each member's first method, and were converged in every semilocal one, while any hybrid's values are single points. An adsorption energy is from the clean slab and the free atom, and is negative where the atom binds. Against 26 measured adsorption energies of metal atoms, nearly all on metals, r²SCAN+rVV10's median error is 26% (0.53 eV; always guessing the measured median gives 15%), and it binds too strongly in 21. That misses our mark of 10%."], "members": [{"member": "none", "r²SCAN+rVV10": -3.934, "PBEsol": -3.89, "RPBE": -3.088}, {"member": "1 Cu layer", "r²SCAN+rVV10": -3.494, "PBEsol": -3.424, "RPBE": -2.578}, {"member": "2 Cu layers", "note": "Its own record lists a doubt.", "r²SCAN+rVV10": -3.909, "PBEsol": -3.87, "RPBE": -2.556}, {"member": "1 Nb layer", "r²SCAN+rVV10": -3.785, "PBEsol": -3.752, "RPBE": -3.019}, {"member": "2 Nb layers", "r²SCAN+rVV10": -3.762, "PBEsol": -3.727, "RPBE": -2.998}, {"member": "1 Mo layer", "r²SCAN+rVV10": -3.717, "PBEsol": -3.707, "RPBE": -2.902}, {"member": "2 Mo layers", "r²SCAN+rVV10": -3.686, "PBEsol": -3.683, "RPBE": -2.881}, {"member": "1 Ru layer", "note": "Its own record lists a doubt. In r²SCAN+rVV10 its slab has a lower, reconstructed top layer, from which any adsorption energy counts.", "PBEsol": -3.621, "r²SCAN+rVV10": -3.622, "RPBE": -2.688}, {"member": "1 Pd layer", "r²SCAN+rVV10": -3.188, "PBEsol": -3.167, "RPBE": -2.308}, {"member": "2 Pd layers", "note": "Its own record lists a doubt.", "r²SCAN+rVV10": -3.6, "PBEsol": -3.588, "RPBE": -2.635}, {"member": "1 Ag layer", "note": "Its own record lists a doubt.", "r²SCAN+rVV10": -3.138, "PBEsol": -3.074, "RPBE": -2.233}, {"member": "2 Ag layers", "note": "Its own record lists a doubt.", "r²SCAN+rVV10": -2.956, "PBEsol": -2.939, "RPBE": -2.141}, {"member": "1 Ta layer", "r²SCAN+rVV10": -3.984, "PBEsol": -3.939, "RPBE": -3.17}, {"member": "2 Ta layers", "r²SCAN+rVV10": -4.118, "PBEsol": -3.997, "RPBE": -3.28}, {"member": "1 Pt layer", "r²SCAN+rVV10": -3.435, "PBEsol": -3.396, "RPBE": -2.516}, {"member": "1 Au layer", "r²SCAN+rVV10": -3.292, "PBEsol": -3.226, "RPBE": -2.337}], "agreement": {"margin": 0.02, "all methods": {"on_each_member's_sign": {"agree": 16, "disagree": 0}, "on_each_pair's_order": {"agree": 111, "disagree": 7, "too_close_to_tell": 2}}, "PBEsol against r²SCAN+rVV10": {"on_each_member's_sign": {"agree": 16, "disagree": 0}, "on_each_pair's_order": {"agree": 118, "disagree": 0, "too_close_to_tell": 2}, "mean_difference": 0.0388, "mean_absolute_difference_as_percent_of_the_mean_size": 1.1, "mean_absolute_difference_in_changes_between_members_as_percent_of_their_mean_size": 8.8}, "RPBE against r²SCAN+rVV10": {"on_each_member's_sign": {"agree": 16, "disagree": 0}, "on_each_pair's_order": {"agree": 113, "disagree": 7}, "mean_difference": 0.893, "mean_absolute_difference_as_percent_of_the_mean_size": 24.8, "mean_absolute_difference_in_changes_between_members_as_percent_of_their_mean_size": 33.7}}}, {"quantity": "barrier for exchange with a surface atom, in eV", "methods_and_checks": ["Plane-wave PAW in the DFT code. Sites and paths were searched on a learned potential that was corrected to each member's first method, and were converged in every semilocal one, while any hybrid's values are single points. In an exchange the adatom takes a surface atom's place, and that atom becomes the adatom. On flat faces, mostly of metals, r²SCAN+rVV10's barriers have a median error of 26% against 87 measurements, which misses our mark of 20%. No strained, capped, alloyed or partly covered metal was among them."], "members": [{"member": "1 Cu layer", "r²SCAN+rVV10": 0.031, "RPBE": 0.294}, {"member": "1 Ru layer", "note": "Its own record lists a doubt. In r²SCAN+rVV10 its slab has a lower, reconstructed top layer, from which any adsorption energy counts.", "PBEsol": 1.013}, {"member": "1 Ag layer", "note": "Its own record lists a doubt.", "r²SCAN+rVV10": 0.828, "PBEsol": 0.925, "RPBE": 0.51}, {"member": "2 Ag layers", "note": "Its own record lists a doubt.", "r²SCAN+rVV10": 0.778, "PBEsol": 0.854, "RPBE": 0.455}, {"member": "1 Au layer", "r²SCAN+rVV10": 0.651, "PBEsol": 0.829, "RPBE": 0.399}], "agreement": {"margin": 0.02, "all methods": {"on_each_member's_sign": {"agree": 4, "disagree": 0}, "on_each_pair's_order": {"agree": 6, "disagree": 0}}, "RPBE against r²SCAN+rVV10": {"on_each_member's_sign": {"agree": 4, "disagree": 0}, "on_each_pair's_order": {"agree": 6, "disagree": 0}, "mean_difference": -0.157, "mean_absolute_difference_as_percent_of_the_mean_size": 50.5, "mean_absolute_difference_in_changes_between_members_as_percent_of_their_mean_size": 72.4}, "PBEsol against r²SCAN+rVV10": {"on_each_member's_sign": {"agree": 3, "disagree": 0}, "on_each_pair's_order": {"agree": 3, "disagree": 0}, "mean_difference": 0.117, "mean_absolute_difference_as_percent_of_the_mean_size": 15.6, "mean_absolute_difference_in_changes_between_members_as_percent_of_their_mean_size": 57.6}}}]}